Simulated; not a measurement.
{"material": "RuB₂ on 3C-SiC(110)", "family": "contacts to silicon carbide", "design": {"semiconductor": "3C-SiC", "face": "(110)", "contact": "RuB2"}, "name": "RuB₂ on 3C-SiC(110)", "semiconductor": "3C-SiC", "semiconductor_face": "(110)", "contact": "RuB2", "contact_structure": "relaxed from COD 1510818", "contact_space_group": "Pmmn", "spin": "none, so any magnetic order is left out", "terminating_element": null, "segregated_element": null, "method": "Periodic cells of alternating semiconductor and contact, each with two interfaces and its own orientation of the contact, which takes the strain. The learned potential PET-MAD chose each cell's endings and arrangement. Our DFT code then relaxed all but the semiconductor's middle in r²SCAN (PAW, 480 eV). A barrier joins r²SCAN's Fermi level to the bulk's HSE06 band edges through the electrostatic potential in that middle, with spin–orbit coupling in the valence edge. It and the interface energy are means of the cell's two interfaces. The interface energy is against the bulk semiconductor and the strained contact, whose strain energy is the learned potential's, at the chemical potentials given, which are in the middle of any range that is left free, and against the pure element for any added atoms. That with no reservoir has each cell at the potentials that favour it least, of those that the two crystals allow. A relaxation has settled once its forces are under 0.12 eV/Å and the next step promises under 0.03 eV, or once they are under 0.35 eV/Å and two steps have gained under 0.03 eV.", "check_against_measurements": {"summary": "This method failed its comparison with measurements on such contacts. Against 8 published barriers of cleanly laid or reacted contacts on bare 6H-SiC, it was 0.39 eV off (root mean square), and 0.18 eV too high on average. Seven more, on oxygen-covered 3C-SiC, were 0.71 eV too low. Over all 15, the difference between two contacts was 0.51 eV off, which is worse than the 0.41 eV of predicting none, and had the right sign in only 12 of 23 pairs that differ by 0.2 eV or more. Most compounds, and interface energies, are unchecked. The calculated gaps are 0.11 to 0.14 eV under the measured ones in Hara's thesis (Kyoto University). So these values are this method's, and aren't known to be a real contact's.", "properties": {}}, "notes": ["every interface is clean and at 0 K; the search lets the outer 3 to 4 Å of each crystal mix, which for a reactive metal can take up most or all of the contact, as that may be only 11 Å thick", "the search is short and can miss the lowest arrangement, and the barriers have no image lowering or band bending", "the k-mesh is shifted to leave out the zone's centre, so states at a band's very edge aren't sampled; a negative barrier means that the Fermi level lies in the band, and its size is rough", "VASP supplied the band edges' small steps from the k-mesh to the true extrema, and the spin–orbit shift"], "electron_barrier_eV": 0.65, "hole_barrier_eV": 1.57, "hse06_band_gap_eV": 2.22, "interface_energy_J_per_m2": 2.51, "interface_energy_with_no_reservoir_J_per_m2": 2.79, "values_are": "means over the cells", "cells_without_a_result": 0, "barrier_standard_error_eV": 0.19, "barrier_standard_error_is": "from the 0.27 eV by which such a contact's cells usually scatter", "chemical_potentials_against_the_elements_eV": {"Si": -0.36, "C": -0.36, "Ru": -0.47, "B": -0.23}, "cells": [{"contact_face": "(011)", "contact_strains_percent": [1.2, 0.1], "area_angstrom2": 53.6, "formula": "C64B48Ru24Si64", "electron_barrier_eV": 0.57, "hole_barrier_eV": 1.65, "interface_energy_J_per_m2": 2.43, "k_mesh": [4, 4, 1], "largest_force_eV_per_angstrom": 0.098, "relaxation_settled": true, "thickest_mixed_layer_angstrom": 0.0, "contact_atoms": 72, "contact_atoms_over_3.6_angstrom_from_the_semiconductors": 42, "structure_from_the_learned_potential": {"lattice_angstrom": [[6.157, 0.0, 0.0], [0.0, 8.707, 0.0], [-2.914, 3.615, 37.152]], "species": ["B", "B", "B", "B", "B", "B", "B", "B", "Ru", "Ru", "B", "Ru", "Ru", "Ru", "Ru", "B", "B", "B", "B", "B", "B", "Si", "Si", "C", "C", "C", "C", "Si", "Si", "C", "C", "Si", "Si", "C", "Si", "Si", "C", "Si", "Si", "C", "C", "C", "Si", "C", "Si", "C", "C", "C", "Si", "Si", "Si", "Si", "C", "Si", "C", "Si", "C", "Si", "C", "Si", "C", "Si", "C", "Si", "C", "Si", "C", "Si", "C", "Si", "C", "Si", "C", "Si", "C", "Si", "C", "Si", "C", "Si", "C", "Si", "C", "Si", "C", "Si", "C", "Si", "C", "Si", "C", "Si", "C", "Si", "C", "Si", "C", "Si", "C", "Si", "C", "Si", "C", "Si", "C", "Si", "C", "Si", "C", "Si", "C", "Si", "C", "Si", "C", "Si", "C", "C", "Si", "Si", "Si", "Si", "C", "C", "C", "Si", "C", "C", "Si", "C", "C", "Si", "Si", "C", "Si", "Si", "C", "Si", "Si", "C", "C", "Si", "Si", "C", "C", "C", "C", "Si", "Si", "B", "B", "B", "B", "B", "B", "Ru", "Ru", "Ru", "Ru", "B", "Ru", "Ru", "B", "B", "B", "B", "B", "B", "B", "B", "B", "B", "B", "Ru", "Ru", "Ru", "Ru", "Ru", "Ru", "B", "B", "B", "B", "B", "B", "B", "B", "B", "B", "B", "B", "Ru", "Ru", "Ru", "Ru", "Ru", "Ru", "B", "B", "B"], "cartesian_positions_angstrom": [[1.665, 3.998, -15.787], [1.661, 6.888, -15.781], [1.714, 1.076, -15.792], [0.584, 8.351, -15.366], [0.608, 2.518, -15.296], [0.495, 5.451, -15.261], [3.032, 3.938, -14.643], [3.023, 6.914, -14.472], [4.649, 8.241, -14.481], [4.711, 2.657, -14.448], [3.162, 1.046, -14.339], [4.609, 5.423, -13.996], [1.026, 3.976, -13.791], [0.955, 6.975, -13.776], [1.11, 1.089, -13.762], [2.514, 5.52, -13.361], [2.757, 8.323, -13.099], [4.846, 1.095, -13.095], [3.194, 3.975, -12.892], [5.359, 3.896, -12.777], [5.91, 8.555, -12.68], [4.587, 6.525, -11.674], [1.496, 2.139, -11.621], [3.105, 7.724, -11.588], [0.016, 7.54, -11.551], [3.063, 3.201, -11.515], [6.099, 3.34, -11.537], [1.672, 6.554, -11.472], [4.583, 2.118, -11.446], [4.585, 5.459, -10.075], [1.526, 1.092, -10.036], [3.08, 4.326, -10.02], [3.089, 0.026, -10.025], [1.553, 5.426, -10.009], [6.134, 4.398, -10.012], [0.02, 8.685, -9.992], [4.647, 1.06, -9.929], [4.605, 6.533, -8.502], [1.534, 2.183, -8.485], [3.074, 7.629, -8.483], [0.0, 3.287, -8.477], [3.083, 3.26, -8.467], [1.549, 6.53, -8.459], [0.004, 7.6, -8.466], [4.629, 2.18, -8.436], [4.614, 5.446, -6.949], [1.535, 1.091, -6.941], [1.544, 5.441, -6.927], [3.078, 0.004, -6.933], [3.08, 4.351, -6.929], [0.0, 4.362, -6.93], [0.001, -0.004, -6.926], [4.622, 1.087, -6.91], [4.616, 6.53, -5.395], [3.079, 3.265, -5.389], [4.619, 2.178, -5.38], [3.077, 7.621, -5.394], [1.541, 6.531, -5.386], [6.156, 3.269, -5.392], [1.538, 2.177, -5.392], [6.158, 7.616, -5.389], [0.0, 0.0, -3.848], [4.618, 5.442, -3.848], [0.0, 4.354, -3.848], [4.618, 1.088, -3.848], [3.079, 0.0, -3.848], [1.539, 5.442, -3.848], [3.079, 4.354, -3.848], [1.539, 1.088, -3.848], [1.539, 2.177, -2.309], [0.0, 7.619, -2.309], [1.539, 6.531, -2.309], [0.0, 3.265, -2.309], [4.618, 2.177, -2.309], [3.079, 7.619, -2.309], [4.618, 6.531, -2.309], [3.079, 3.265, -2.309], [3.079, 4.354, -0.77], [1.539, 1.088, -0.77], [3.079, 0.0, -0.77], [1.539, 5.442, -0.77], [6.157, 4.354, -0.77], [4.618, 1.088, -0.77], [6.157, 0.0, -0.77], [4.618, 5.442, -0.77], [4.618, 6.531, 0.77], [3.079, 3.265, 0.77], [4.618, 2.177, 0.77], [3.079, 7.619, 0.77], [1.539, 6.531, 0.77], [0.0, 3.265, 0.77], [1.539, 2.177, 0.77], [0.0, 7.619, 0.77], [0.0, 0.0, 2.309], [4.618, 5.442, 2.309], [0.0, 4.354, 2.309], [4.618, 1.088, 2.309], [3.079, 0.0, 2.309], [1.539, 5.442, 2.309], [3.079, 4.354, 2.309], [1.539, 1.088, 2.309], [1.539, 2.177, 3.848], [0.0, 7.619, 3.848], [1.539, 6.531, 3.848], [0.0, 3.265, 3.848], [4.618, 2.177, 3.848], [3.079, 7.619, 3.848], [4.618, 6.531, 3.848], [3.079, 3.265, 3.848], [3.08, 4.352, 5.393], [1.54, 1.089, 5.393], [3.077, -0.001, 5.387], [1.539, 5.441, 5.388], [-0.001, 4.354, 5.381], [4.617, 1.085, 5.388], [0.002, -0.002, 5.396], [4.618, 5.444, 5.391], [6.154, 3.26, 6.91], [4.618, 2.169, 6.927], [4.618, 6.535, 6.93], [1.538, 6.525, 6.931], [1.541, 2.178, 6.934], [3.074, 7.614, 6.926], [3.083, 3.264, 6.94], [0.004, 7.619, 6.948], [6.147, 4.354, 8.437], [4.614, 1.064, 8.465], [1.536, 5.433, 8.468], [3.07, -0.006, 8.459], [4.617, 5.46, 8.476], [1.544, 1.094, 8.483], [3.084, 4.355, 8.485], [0.014, -0.002, 8.501], [6.13, 3.235, 9.93], [4.601, 2.151, 9.99], [4.641, 6.568, 10.013], [3.066, 7.599, 10.01], [1.539, 6.499, 10.022], [1.531, 2.198, 10.026], [3.093, 3.264, 10.035], [0.032, 7.632, 10.074], [0.034, 4.288, 11.45], [2.953, 0.025, 11.469], [1.554, 5.372, 11.516], [4.677, 5.508, 11.536], [4.604, 1.007, 11.547], [1.513, 1.187, 11.589], [3.122, 4.31, 11.62], [0.03, -0.011, 11.672], [4.862, 2.018, 12.683], [5.412, 6.072, 12.774], [1.417, 6.142, 12.895], [1.851, 1.785, 13.101], [5.93, 3.264, 13.099], [2.097, 7.684, 13.38], [3.499, 3.259, 13.76], [3.657, 0.428, 13.778], [3.59, 6.149, 13.795], [0.004, 7.595, 13.993], [1.446, 3.211, 14.334], [6.06, 4.832, 14.451], [6.119, 1.692, 14.484], [1.588, 0.37, 14.477], [1.577, 6.108, 14.646], [4.123, 7.619, 15.266], [4.005, 4.683, 15.295], [4.026, 1.805, 15.367], [2.898, 3.237, 15.791], [2.948, 0.343, 15.784], [2.949, 6.161, 15.79], [5.47, 7.595, 16.413], [5.444, 1.77, 16.512], [5.435, 4.696, 16.494], [0.921, 0.315, 16.752], [0.899, 3.225, 16.763], [0.919, 6.134, 16.779], [3.463, 7.602, 17.343], [3.448, 1.784, 17.393], [3.448, 4.694, 17.368], [5.083, 0.318, 17.629], [5.066, 3.236, 17.624], [5.086, 6.156, 17.613], [1.402, 7.59, 18.32], [1.384, 1.765, 18.329], [1.387, 4.681, 18.329], [0.303, 0.315, 18.824], [0.306, 3.226, 18.828], [0.306, 6.136, 18.833], [2.778, 7.605, 19.534], [2.762, 1.766, 19.545], [2.788, 4.694, 19.522], [4.393, 0.344, 19.812], [4.398, 3.238, 19.761], [4.409, 6.148, 19.783], [0.786, 7.585, 20.379], [0.771, 1.762, 20.4], [0.797, 4.679, 20.394], [2.386, 0.334, 20.748], [2.406, 3.226, 20.642], [2.422, 6.146, 20.658]]}, "structure_relaxed_in_r2scan": {"lattice_angstrom": [[6.157, 0.0, 0.0], [0.0, 8.707, 0.0], [-2.963, 3.618, 37.22]], "species": ["B", "B", "B", "B", "B", "B", "B", "B", "Ru", "Ru", "B", "Ru", "Ru", "Ru", "Ru", "B", "B", "B", "B", "B", "B", "Si", "Si", "C", "C", "C", "C", "Si", "Si", "C", "C", "Si", "Si", "C", "Si", "Si", "C", "Si", "Si", "C", "C", "C", "Si", "C", "Si", "C", "C", "C", "Si", "Si", "Si", "Si", "C", "Si", "C", "Si", "C", "Si", "C", "Si", "C", "Si", "C", "Si", "C", "Si", "C", "Si", "C", "Si", "C", "Si", "C", "Si", "C", "Si", "C", "Si", "C", "Si", "C", "Si", "C", "Si", "C", "Si", "C", "Si", "C", "Si", "C", "Si", "C", "Si", "C", "Si", "C", "Si", "C", "Si", "C", "Si", "C", "Si", "C", "Si", "C", "Si", "C", "Si", "C", "Si", "C", "Si", "C", "Si", "C", "C", "Si", "Si", "Si", "Si", "C", "C", "C", "Si", "C", "C", "Si", "C", "C", "Si", "Si", "C", "Si", "Si", "C", "Si", "Si", "C", "C", "Si", "Si", "C", "C", "C", "C", "Si", "Si", "B", "B", "B", "B", "B", "B", "Ru", "Ru", "Ru", "Ru", "B", "Ru", "Ru", "B", "B", "B", "B", "B", "B", "B", "B", "B", "B", "B", "Ru", "Ru", "Ru", "Ru", "Ru", "Ru", "B", "B", "B", "B", "B", "B", "B", "B", "B", "B", "B", "B", "Ru", "Ru", "Ru", "Ru", "Ru", "Ru", "B", "B", "B"], "cartesian_positions_angstrom": [[1.72, 4.03, -15.819], [1.71, 6.917, -15.808], [1.765, 1.102, -15.825], [0.608, 8.374, -15.401], [0.652, 2.56, -15.33], [0.514, 5.468, -15.281], [3.098, 3.937, -14.658], [3.068, 6.949, -14.445], [4.696, 8.317, -14.511], [4.738, 2.673, -14.479], [3.155, 1.105, -14.372], [4.674, 5.445, -13.985], [1.066, 4.009, -13.836], [0.988, 6.986, -13.844], [1.092, 1.083, -13.817], [2.55, 5.549, -13.322], [2.774, 8.326, -13.15], [4.961, 1.16, -13.102], [3.265, 3.961, -12.916], [5.401, 3.904, -12.788], [5.96, 8.539, -12.695], [4.596, 6.53, -11.679], [1.484, 2.152, -11.639], [3.106, 7.742, -11.615], [0.017, 7.548, -11.539], [3.074, 3.201, -11.527], [6.084, 3.326, -11.512], [1.689, 6.542, -11.489], [4.599, 2.111, -11.432], [4.578, 5.462, -10.07], [1.53, 1.101, -10.038], [3.074, 4.325, -10.022], [3.085, 0.026, -10.033], [1.546, 5.429, -10.007], [6.128, 4.399, -10.004], [0.029, 8.686, -9.98], [4.647, 1.053, -9.925], [4.599, 6.536, -8.504], [1.534, 2.183, -8.487], [3.067, 7.628, -8.491], [-0.002, 3.284, -8.472], [3.082, 3.257, -8.47], [1.545, 6.524, -8.463], [0.004, 7.598, -8.462], [4.628, 2.177, -8.436], [4.613, 5.446, -6.95], [1.534, 1.09, -6.941], [1.542, 5.44, -6.927], [3.076, 0.002, -6.938], [3.078, 4.349, -6.932], [-0.001, 4.358, -6.929], [-0.001, -0.006, -6.925], [4.62, 1.086, -6.91], [4.615, 6.528, -5.398], [3.078, 3.266, -5.389], [4.617, 2.176, -5.381], [3.077, 7.621, -5.394], [1.54, 6.529, -5.388], [6.156, 3.268, -5.388], [1.538, 2.176, -5.394], [6.157, 7.616, -5.388], [0.0, 0.0, -3.848], [4.618, 5.442, -3.848], [0.0, 4.354, -3.848], [4.618, 1.088, -3.848], [3.079, 0.0, -3.848], [1.539, 5.442, -3.848], [3.079, 4.354, -3.848], [1.539, 1.088, -3.848], [1.539, 2.177, -2.309], [0.0, 7.619, -2.309], [1.539, 6.531, -2.309], [0.0, 3.265, -2.309], [4.618, 2.177, -2.309], [3.079, 7.619, -2.309], [4.618, 6.531, -2.309], [3.079, 3.265, -2.309], [3.079, 4.354, -0.77], [1.539, 1.088, -0.77], [3.079, 0.0, -0.77], [1.539, 5.442, -0.77], [6.157, 4.354, -0.77], [4.618, 1.088, -0.77], [6.157, 0.0, -0.77], [4.618, 5.442, -0.77], [4.618, 6.531, 0.77], [3.079, 3.265, 0.77], [4.618, 2.177, 0.77], [3.079, 7.619, 0.77], [1.539, 6.531, 0.77], [0.0, 3.265, 0.77], [1.539, 2.177, 0.77], [0.0, 7.619, 0.77], [0.0, 0.0, 2.309], [4.618, 5.442, 2.309], [0.0, 4.354, 2.309], [4.618, 1.088, 2.309], [3.079, 0.0, 2.309], [1.539, 5.442, 2.309], [3.079, 4.354, 2.309], [1.539, 1.088, 2.309], [1.539, 2.177, 3.848], [0.0, 7.619, 3.848], [1.539, 6.531, 3.848], [0.0, 3.265, 3.848], [4.618, 2.177, 3.848], [3.079, 7.619, 3.848], [4.618, 6.531, 3.848], [3.079, 3.265, 3.848], [3.082, 4.353, 5.393], [1.541, 1.09, 5.395], [3.078, -0.002, 5.387], [1.541, 5.441, 5.389], [0.001, 4.353, 5.38], [4.619, 1.085, 5.388], [0.003, -0.003, 5.397], [4.62, 5.446, 5.39], [6.157, 3.262, 6.91], [4.62, 2.172, 6.924], [4.622, 6.536, 6.93], [1.541, 6.525, 6.932], [1.545, 2.178, 6.939], [3.077, 7.616, 6.927], [3.085, 3.268, 6.942], [0.008, 7.624, 6.952], [6.15, 4.354, 8.435], [4.618, 1.069, 8.462], [1.539, 5.433, 8.47], [3.077, -0.006, 8.461], [4.624, 5.462, 8.474], [1.553, 1.096, 8.492], [3.088, 4.36, 8.489], [0.02, 0.004, 8.507], [6.133, 3.232, 9.925], [4.594, 2.157, 9.98], [4.65, 6.578, 10.006], [3.076, 7.608, 10.007], [1.551, 6.501, 10.022], [1.537, 2.203, 10.032], [3.093, 3.278, 10.042], [0.046, 7.637, 10.074], [0.023, 4.289, 11.433], [2.933, 0.011, 11.49], [1.55, 5.377, 11.526], [4.697, 5.507, 11.519], [4.606, 1.019, 11.54], [1.518, 1.213, 11.616], [3.14, 4.329, 11.642], [0.028, 0.002, 11.68], [4.823, 2.011, 12.693], [5.393, 6.08, 12.792], [1.363, 6.138, 12.916], [1.852, 1.793, 13.152], [5.822, 3.337, 13.102], [2.082, 7.723, 13.317], [3.534, 3.258, 13.821], [3.643, 0.453, 13.839], [3.567, 6.177, 13.835], [-0.044, 7.622, 13.986], [1.472, 3.278, 14.373], [6.053, 4.846, 14.484], [6.086, 1.784, 14.507], [1.562, 0.415, 14.443], [1.537, 6.108, 14.658], [4.117, 7.643, 15.278], [3.978, 4.729, 15.332], [4.019, 1.835, 15.399], [2.861, 3.273, 15.83], [2.917, 0.38, 15.801], [2.918, 6.201, 15.821], [5.454, 7.64, 16.429], [5.432, 1.821, 16.553], [5.418, 4.736, 16.543], [0.913, 0.377, 16.78], [0.886, 3.275, 16.812], [0.916, 6.184, 16.818], [3.436, 7.646, 17.364], [3.431, 1.818, 17.431], [3.434, 4.74, 17.41], [5.062, 0.357, 17.643], [5.046, 3.278, 17.65], [5.068, 6.209, 17.631], [1.404, 7.644, 18.354], [1.381, 1.809, 18.358], [1.378, 4.736, 18.36], [0.272, 0.364, 18.848], [0.283, 3.277, 18.87], [0.28, 6.196, 18.866], [2.768, 7.65, 19.576], [2.752, 1.803, 19.588], [2.778, 4.739, 19.568], [4.391, 0.375, 19.853], [4.378, 3.27, 19.786], [4.402, 6.195, 19.816], [0.762, 7.637, 20.403], [0.745, 1.824, 20.428], [0.778, 4.735, 20.418], [2.374, 0.379, 20.787], [2.383, 3.272, 20.665], [2.412, 6.187, 20.677]]}}, {"contact_face": "(001)", "contact_strains_percent": [3.2, -2.5], "area_angstrom2": 67.0, "formula": "C66B64Ru39Si70", "electron_barrier_eV": 0.74, "hole_barrier_eV": 1.48, "interface_energy_J_per_m2": 2.59, "k_mesh": [6, 2, 1], "largest_force_eV_per_angstrom": 0.108, "relaxation_settled": true, "thickest_mixed_layer_angstrom": 0.1, "contact_atoms": 103, "contact_atoms_over_3.6_angstrom_from_the_semiconductors": 72, "structure_from_the_learned_potential": {"lattice_angstrom": [[3.079, 4.354, 0.0], [-9.236, 8.707, 0.0], [2.657, -2.121, 35.955]], "species": ["B", "B", "B", "B", "B", "B", "B", "B", "B", "B", "B", "B", "B", "B", "B", "B", "B", "B", "B", "B", "Ru", "Ru", "Ru", "Ru", "Ru", "Ru", "Ru", "Ru", "Ru", "C", "Si", "Si", "Si", "C", "Si", "Si", "Si", "Si", "C", "Si", "Si", "C", "C", "C", "Si", "C", "C", "C", "Si", "Si", "C", "Si", "C", "C", "Si", "Si", "Si", "C", "Si", "C", "Si", "C", "Si", "C", "Si", "C", "Si", "C", "Si", "C", "Si", "C", "Si", "C", "Si", "C", "Si", "C", "Si", "C", "Si", "C", "Si", "C", "Si", "C", "Si", "C", "Si", "C", "Si", "C", "Si", "C", "Si", "C", "Si", "C", "Si", "C", "Si", "C", "Si", "C", "Si", "C", "Si", "C", "Si", "C", "Si", "C", "Si", "C", "Si", "C", "Si", "C", "Si", "C", "Si", "C", "Si", "C", "Si", "C", "Si", "C", "Si", "C", "Si", "C", "Si", "C", "Si", "C", "Si", "Si", "C", "Si", "Si", "C", "C", "C", "C", "Si", "C", "Si", "C", "Si", "Si", "C", "Si", "C", "Si", "C", "C", "Si", "C", "C", "Si", "Si", "C", "Si", "Si", "B", "B", "B", "B", "Ru", "Ru", "Ru", "Ru", "Ru", "Ru", "Ru", "Ru", "Ru", "Ru", "B", "B", "B", "B", "B", "B", "B", "B", "B", "B", "B", "B", "B", "B", "B", "B", "B", "B", "B", "B", "Ru", "Ru", "Ru", "Ru", "Ru", "Ru", "Ru", "Ru", "Ru", "Ru", "B", "B", "B", "B", "B", "B", "B", "B", "B", "B", "B", "B", "B", "B", "B", "B", "B", "B", "B", "B", "Ru", "Ru", "Ru", "Ru", "Ru", "Ru", "Ru", "Ru", "Ru", "Ru"], "cartesian_positions_angstrom": [[-4.078, 6.937, -14.11], [-2.332, 7.603, -14.11], [-7.915, 8.444, -14.109], [-2.84, 4.316, -14.086], [-3.609, 10.203, -14.083], [-6.569, 12.127, -14.085], [-5.351, 9.533, -14.076], [-1.106, 4.96, -14.051], [-1.597, 1.683, -14.055], [0.099, 2.369, -14.049], [-2.627, 2.796, -12.992], [-5.151, 7.979, -12.997], [-2.527, 9.155, -12.998], [-3.916, 5.432, -12.987], [-1.304, 6.531, -12.98], [-8.108, 9.958, -12.981], [-6.869, 7.362, -12.959], [1.592, 4.483, -12.949], [-6.432, 10.591, -12.922], [-0.005, 3.88, -12.888], [-3.189, 7.3, -12.211], [-5.704, 12.446, -12.192], [-4.488, 9.829, -12.172], [-2.018, 4.662, -12.138], [-0.778, 1.985, -12.076], [-0.345, 6.718, -11.14], [-5.892, 7.583, -11.097], [-4.811, 5.239, -10.976], [-7.393, 10.221, -10.957], [1.433, 5.472, -10.067], [-3.422, 8.385, -10.062], [0.042, 4.195, -10.062], [0.002, 0.157, -10.011], [-1.46, 5.294, -9.965], [-3.066, 4.348, -9.856], [-5.733, 9.307, -9.686], [-4.67, 6.386, -8.599], [-7.632, 10.927, -8.574], [-6.124, 7.629, -8.552], [-1.558, 6.485, -8.481], [-1.552, 2.146, -8.479], [0.004, 3.215, -8.464], [-3.145, 7.506, -8.451], [-6.134, 12.122, -8.445], [-4.643, 10.989, -8.401], [-3.096, 3.22, -8.392], [-7.653, 9.834, -6.97], [-4.653, 5.389, -6.965], [-3.106, 8.664, -6.942], [-6.14, 8.721, -6.949], [-1.552, 5.418, -6.926], [0.0, 4.333, -6.938], [1.528, 5.445, -6.921], [-4.601, 9.82, -6.907], [0.022, 0.066, -6.904], [-3.095, 4.338, -6.892], [-4.611, 10.897, -5.374], [-6.15, 7.624, -5.405], [-1.545, 6.52, -5.388], [-3.088, 3.258, -5.368], [-4.63, 6.512, -5.415], [-3.091, 7.601, -5.392], [-7.678, 10.898, -5.403], [-6.143, 11.994, -5.387], [-1.544, 2.178, -5.384], [0.002, 3.26, -5.39], [-6.157, 8.708, -3.848], [-4.618, 9.796, -3.848], [-3.079, 4.354, -3.848], [-1.539, 5.442, -3.848], [-3.079, 8.708, -3.848], [-4.618, 5.442, -3.848], [-9.236, 8.708, -3.848], [-7.696, 9.796, -3.848], [0.0, 4.354, -3.848], [1.539, 5.442, -3.848], [-4.618, 10.884, -2.309], [-6.157, 7.619, -2.309], [-1.539, 6.531, -2.309], [-3.079, 3.265, -2.309], [-4.618, 6.531, -2.309], [-3.079, 7.619, -2.309], [-7.696, 10.884, -2.309], [-6.157, 11.973, -2.309], [-1.539, 2.177, -2.309], [0.0, 3.265, -2.309], [-6.157, 8.708, -0.77], [-4.618, 9.796, -0.77], [-3.079, 4.354, -0.77], [-1.539, 5.442, -0.77], [-3.079, 8.708, -0.77], [-4.618, 5.442, -0.77], [-9.236, 8.708, -0.77], [-7.696, 9.796, -0.77], [0.0, 4.354, -0.77], [1.539, 5.442, -0.77], [-4.618, 10.884, 0.77], [-6.157, 7.619, 0.77], [-1.539, 6.531, 0.77], [-3.079, 3.265, 0.77], [-4.618, 6.531, 0.77], [-3.079, 7.619, 0.77], [-7.696, 10.884, 0.77], [-6.157, 11.973, 0.77], [-1.539, 2.177, 0.77], [0.0, 3.265, 0.77], [-6.157, 8.708, 2.309], [-4.618, 9.796, 2.309], [-3.079, 4.354, 2.309], [-1.539, 5.442, 2.309], [-3.079, 8.708, 2.309], [-4.618, 5.442, 2.309], [-9.236, 8.708, 2.309], [-7.696, 9.796, 2.309], [0.0, 4.354, 2.309], [1.539, 5.442, 2.309], [-4.618, 10.884, 3.848], [-6.157, 7.619, 3.848], [-1.539, 6.531, 3.848], [-3.079, 3.265, 3.848], [-4.618, 6.531, 3.848], [-3.079, 7.619, 3.848], [-7.696, 10.884, 3.848], [-6.157, 11.973, 3.848], [-1.539, 2.177, 3.848], [0.0, 3.265, 3.848], [-6.161, 8.703, 5.393], [-4.623, 9.794, 5.388], [-3.072, 4.355, 5.382], [-1.536, 5.441, 5.379], [-3.081, 8.713, 5.379], [-4.616, 5.441, 5.389], [-9.236, 8.713, 5.388], [-7.694, 9.797, 5.389], [0.001, 4.348, 5.397], [1.536, 5.444, 5.415], [-1.533, 6.545, 6.9], [-4.616, 6.532, 6.924], [-3.076, 7.622, 6.91], [-4.627, 10.876, 6.929], [1.551, 2.178, 6.932], [-6.156, 11.982, 6.924], [-3.076, 3.276, 6.925], [-0.0, 3.247, 6.938], [-6.159, 7.602, 6.937], [-1.549, 2.173, 6.987], [-1.536, 5.458, 8.408], [-3.065, 4.38, 8.442], [-7.673, 9.786, 8.455], [-3.058, 8.698, 8.443], [-0.002, 0.027, 8.457], [-4.623, 9.75, 8.467], [-0.018, 4.328, 8.474], [-4.616, 5.447, 8.482], [-6.159, 8.668, 8.494], [1.522, 5.436, 8.559], [-6.123, 11.996, 9.955], [-4.62, 10.882, 9.96], [-3.06, 7.581, 9.987], [-3.059, 3.36, 10.003], [-1.413, 6.403, 10.01], [-4.611, 6.543, 10.012], [-6.196, 7.614, 10.057], [-7.413, 10.667, 10.094], [-1.802, 1.832, 10.36], [-0.048, 3.581, 10.353], [-3.352, 8.675, 11.046], [-8.994, 8.636, 11.162], [-2.538, 4.148, 11.226], [-7.023, 8.79, 11.696], [0.282, 2.19, 11.722], [-0.613, 5.034, 11.77], [-6.121, 6.157, 11.762], [-1.698, 7.822, 11.886], [-3.261, 5.522, 13.01], [-4.437, 8.223, 12.992], [2.075, 4.624, 13.02], [-5.756, 10.859, 12.993], [-2.141, 2.909, 13.049], [-8.134, 8.351, 13.704], [1.448, 2.76, 13.738], [-6.431, 8.973, 13.74], [-2.598, 7.401, 13.789], [-5.196, 6.368, 13.775], [-3.84, 10.097, 13.784], [0.246, 5.394, 13.82], [-1.416, 4.766, 13.84], [-0.248, 2.124, 13.834], [-0.925, 8.063, 13.86], [-5.403, 7.882, 14.88], [-6.651, 10.482, 14.871], [1.3, 4.287, 14.935], [0.085, 6.937, 14.952], [-4.196, 5.25, 14.902], [-4.919, 11.176, 14.877], [-0.035, 0.605, 14.883], [-1.252, 3.24, 14.944], [-2.459, 5.901, 14.923], [-3.668, 8.54, 14.91], [-6.085, 6.033, 15.762], [-7.309, 8.632, 15.748], [0.655, 2.461, 15.782], [-0.58, 5.095, 15.808], [-1.799, 7.748, 15.796], [-5.79, 10.803, 16.964], [2.194, 4.675, 16.981], [-2.112, 2.94, 16.996], [-3.336, 5.568, 16.984], [-4.556, 8.191, 16.972], [-5.245, 6.339, 17.835], [-6.474, 8.948, 17.827], [1.527, 2.828, 17.837], [0.298, 5.446, 17.853], [-0.94, 8.072, 17.855], [-3.885, 10.041, 17.826], [-8.188, 8.294, 17.825], [-0.194, 2.172, 17.848], [-1.432, 4.793, 17.856], [-2.662, 7.417, 17.85], [-5.427, 7.859, 18.927], [-6.65, 10.464, 18.932], [1.352, 4.355, 18.943], [0.108, 6.979, 18.943], [-4.203, 5.241, 18.933], [-4.938, 11.123, 18.931], [-0.011, 0.656, 18.936], [-1.239, 3.273, 18.937], [-2.479, 5.893, 18.939], [-3.712, 8.512, 18.933], [-6.112, 6.004, 19.786], [-7.331, 8.614, 19.797], [0.675, 2.51, 19.803], [-0.559, 5.129, 19.797], [-1.807, 7.746, 19.805], [-5.804, 10.791, 20.985], [2.229, 4.693, 21.007], [-2.093, 2.966, 20.989], [-3.348, 5.567, 20.99], [-4.585, 8.172, 20.994]]}, "structure_relaxed_in_r2scan": {"lattice_angstrom": [[3.079, 4.354, 0.0], [-9.236, 8.707, 0.0], [2.671, -2.162, 36.03]], "species": ["B", "B", "B", "B", "B", "B", "B", "B", "B", "B", "B", "B", "B", "B", "B", "B", "B", "B", "B", "B", "Ru", "Ru", "Ru", "Ru", "Ru", "Ru", "Ru", "Ru", "Ru", "C", "Si", "Si", "Si", "C", "Si", "Si", "Si", "Si", "C", "Si", "Si", "C", "C", "C", "Si", "C", "C", "C", "Si", "Si", "C", "Si", "C", "C", "Si", "Si", "Si", "C", "Si", "C", "Si", "C", "Si", "C", "Si", "C", "Si", "C", "Si", "C", "Si", "C", "Si", "C", "Si", "C", "Si", "C", "Si", "C", "Si", "C", "Si", "C", "Si", "C", "Si", "C", "Si", "C", "Si", "C", "Si", "C", "Si", "C", "Si", "C", "Si", "C", "Si", "C", "Si", "C", "Si", "C", "Si", "C", "Si", "C", "Si", "C", "Si", "C", "Si", "C", "Si", "C", "Si", "C", "Si", "C", "Si", "C", "Si", "C", "Si", "C", "Si", "C", "Si", "C", "Si", "C", "Si", "C", "Si", "Si", "C", "Si", "Si", "C", "C", "C", "C", "Si", "C", "Si", "C", "Si", "Si", "C", "Si", "C", "Si", "C", "C", "Si", "C", "C", "Si", "Si", "C", "Si", "Si", "B", "B", "B", "B", "Ru", "Ru", "Ru", "Ru", "Ru", "Ru", "Ru", "Ru", "Ru", "Ru", "B", "B", "B", "B", "B", "B", "B", "B", "B", "B", "B", "B", "B", "B", "B", "B", "B", "B", "B", "B", "Ru", "Ru", "Ru", "Ru", "Ru", "Ru", "Ru", "Ru", "Ru", "Ru", "B", "B", "B", "B", "B", "B", "B", "B", "B", "B", "B", "B", "B", "B", "B", "B", "B", "B", "B", "B", "Ru", "Ru", "Ru", "Ru", "Ru", "Ru", "Ru", "Ru", "Ru", "Ru"], "cartesian_positions_angstrom": [[-4.098, 6.964, -14.175], [-2.334, 7.631, -14.167], [-7.922, 8.489, -14.158], [-2.866, 4.332, -14.126], [-3.618, 10.233, -14.141], [-6.591, 12.166, -14.104], [-5.369, 9.567, -14.128], [-1.114, 4.964, -14.071], [-1.602, 1.69, -14.082], [0.086, 2.403, -14.085], [-2.64, 2.808, -13.021], [-5.16, 8.016, -13.052], [-2.536, 9.201, -13.052], [-3.948, 5.477, -13.051], [-1.321, 6.551, -13.02], [-8.099, 9.998, -13.014], [-6.875, 7.393, -13.032], [1.541, 4.515, -12.957], [-6.434, 10.635, -12.965], [-0.023, 3.919, -12.905], [-3.204, 7.329, -12.277], [-5.688, 12.482, -12.231], [-4.462, 9.854, -12.234], [-2.101, 4.704, -12.179], [-0.761, 2.002, -12.119], [-0.418, 6.781, -11.144], [-5.904, 7.606, -11.176], [-4.785, 5.259, -11.046], [-7.374, 10.248, -10.984], [1.454, 5.491, -10.08], [-3.355, 8.349, -10.1], [0.062, 4.206, -10.039], [-0.037, 0.075, -10.042], [-1.434, 5.304, -9.968], [-3.064, 4.37, -9.856], [-5.764, 9.29, -9.68], [-4.661, 6.386, -8.603], [-7.636, 10.918, -8.579], [-6.127, 7.614, -8.546], [-1.545, 6.491, -8.478], [-1.542, 2.151, -8.486], [0.006, 3.212, -8.451], [-3.138, 7.516, -8.463], [-6.138, 12.11, -8.438], [-4.657, 10.971, -8.409], [-3.081, 3.229, -8.386], [-7.652, 9.83, -6.96], [-4.646, 5.394, -6.959], [-3.101, 8.671, -6.938], [-6.146, 8.71, -6.934], [-1.548, 5.426, -6.924], [0.001, 4.338, -6.93], [1.53, 5.444, -6.923], [-4.602, 9.81, -6.902], [0.023, 0.064, -6.905], [-3.09, 4.345, -6.886], [-4.613, 10.891, -5.374], [-6.151, 7.617, -5.399], [-1.544, 6.525, -5.386], [-3.085, 3.259, -5.366], [-4.628, 6.511, -5.414], [-3.09, 7.601, -5.393], [-7.676, 10.897, -5.404], [-6.141, 11.992, -5.386], [-1.543, 2.176, -5.386], [0.001, 3.26, -5.387], [-6.157, 8.708, -3.848], [-4.618, 9.796, -3.848], [-3.079, 4.354, -3.848], [-1.539, 5.442, -3.848], [-3.079, 8.708, -3.848], [-4.618, 5.442, -3.848], [-9.236, 8.708, -3.848], [-7.696, 9.796, -3.848], [0.0, 4.354, -3.848], [1.539, 5.442, -3.848], [-4.618, 10.884, -2.309], [-6.157, 7.619, -2.309], [-1.539, 6.531, -2.309], [-3.079, 3.265, -2.309], [-4.618, 6.531, -2.309], [-3.079, 7.619, -2.309], [-7.696, 10.884, -2.309], [-6.157, 11.973, -2.309], [-1.539, 2.177, -2.309], [0.0, 3.265, -2.309], [-6.157, 8.708, -0.77], [-4.618, 9.796, -0.77], [-3.079, 4.354, -0.77], [-1.539, 5.442, -0.77], [-3.079, 8.708, -0.77], [-4.618, 5.442, -0.77], [-9.236, 8.708, -0.77], [-7.696, 9.796, -0.77], [0.0, 4.354, -0.77], [1.539, 5.442, -0.77], [-4.618, 10.884, 0.77], [-6.157, 7.619, 0.77], [-1.539, 6.531, 0.77], [-3.079, 3.265, 0.77], [-4.618, 6.531, 0.77], [-3.079, 7.619, 0.77], [-7.696, 10.884, 0.77], [-6.157, 11.973, 0.77], [-1.539, 2.177, 0.77], [0.0, 3.265, 0.77], [-6.157, 8.708, 2.309], [-4.618, 9.796, 2.309], [-3.079, 4.354, 2.309], [-1.539, 5.442, 2.309], [-3.079, 8.708, 2.309], [-4.618, 5.442, 2.309], [-9.236, 8.708, 2.309], [-7.696, 9.796, 2.309], [0.0, 4.354, 2.309], [1.539, 5.442, 2.309], [-4.618, 10.884, 3.848], [-6.157, 7.619, 3.848], [-1.539, 6.531, 3.848], [-3.079, 3.265, 3.848], [-4.618, 6.531, 3.848], [-3.079, 7.619, 3.848], [-7.696, 10.884, 3.848], [-6.157, 11.973, 3.848], [-1.539, 2.177, 3.848], [0.0, 3.265, 3.848], [-6.164, 8.704, 5.391], [-4.624, 9.793, 5.387], [-3.07, 4.36, 5.379], [-1.534, 5.448, 5.377], [-3.082, 8.715, 5.378], [-4.616, 5.442, 5.389], [-9.238, 8.711, 5.389], [-7.696, 9.796, 5.388], [0.001, 4.351, 5.389], [1.536, 5.446, 5.413], [-1.536, 6.558, 6.895], [-4.618, 6.537, 6.923], [-3.082, 7.628, 6.91], [-4.63, 10.875, 6.929], [1.542, 2.176, 6.932], [-6.16, 11.975, 6.927], [-3.075, 3.283, 6.922], [-0.001, 3.252, 6.922], [-6.162, 7.6, 6.934], [-1.544, 2.18, 6.982], [-1.539, 5.48, 8.398], [-3.065, 4.396, 8.433], [-7.682, 9.779, 8.448], [-3.06, 8.701, 8.447], [-0.011, 0.017, 8.456], [-4.629, 9.753, 8.47], [-0.016, 4.35, 8.443], [-4.62, 5.453, 8.48], [-6.166, 8.663, 8.491], [1.524, 5.446, 8.545], [-6.148, 11.998, 9.981], [-4.629, 10.891, 9.966], [-3.074, 7.589, 9.994], [-3.051, 3.364, 9.992], [-1.38, 6.381, 10.014], [-4.615, 6.547, 10.016], [-6.203, 7.626, 10.069], [-7.436, 10.623, 10.115], [-1.808, 1.807, 10.374], [-0.091, 3.623, 10.302], [-3.352, 8.676, 11.062], [-9.03, 8.678, 11.167], [-2.429, 4.093, 11.202], [-7.081, 8.753, 11.72], [0.248, 2.245, 11.735], [-0.583, 5.003, 11.792], [-6.151, 6.176, 11.767], [-1.668, 7.812, 11.854], [-3.259, 5.494, 13.046], [-4.46, 8.243, 13.022], [2.1, 4.622, 13.055], [-5.771, 10.805, 13.053], [-2.137, 2.883, 13.075], [-8.134, 8.312, 13.752], [1.436, 2.728, 13.773], [-6.455, 8.937, 13.774], [-2.595, 7.382, 13.781], [-5.186, 6.365, 13.785], [-3.816, 10.094, 13.805], [0.254, 5.375, 13.853], [-1.393, 4.752, 13.862], [-0.233, 2.11, 13.878], [-0.933, 8.058, 13.862], [-5.404, 7.863, 14.91], [-6.664, 10.457, 14.908], [1.309, 4.263, 14.966], [0.089, 6.915, 14.979], [-4.196, 5.237, 14.917], [-4.912, 11.151, 14.915], [-0.013, 0.588, 14.925], [-1.24, 3.238, 14.97], [-2.44, 5.89, 14.932], [-3.656, 8.542, 14.925], [-6.068, 6.019, 15.803], [-7.306, 8.607, 15.804], [0.657, 2.445, 15.839], [-0.574, 5.084, 15.858], [-1.791, 7.739, 15.819], [-5.791, 10.785, 16.999], [2.192, 4.656, 17.013], [-2.106, 2.926, 17.017], [-3.33, 5.557, 16.996], [-4.553, 8.18, 16.989], [-5.241, 6.333, 17.863], [-6.472, 8.932, 17.865], [1.533, 2.81, 17.881], [0.307, 5.432, 17.882], [-0.934, 8.064, 17.871], [-3.883, 10.025, 17.857], [-8.187, 8.271, 17.869], [-0.194, 2.148, 17.885], [-1.43, 4.776, 17.884], [-2.66, 7.406, 17.867], [-5.422, 7.846, 18.958], [-6.65, 10.442, 18.974], [1.353, 4.331, 18.981], [0.108, 6.961, 18.961], [-4.203, 5.228, 18.953], [-4.932, 11.104, 18.975], [-0.002, 0.636, 18.974], [-1.233, 3.261, 18.962], [-2.471, 5.886, 18.956], [-3.706, 8.506, 18.959], [-6.102, 5.993, 19.82], [-7.326, 8.598, 19.841], [0.671, 2.487, 19.843], [-0.552, 5.111, 19.826], [-1.798, 7.731, 19.829], [-5.811, 10.773, 21.026], [2.226, 4.669, 21.036], [-2.095, 2.949, 20.997], [-3.348, 5.562, 20.997], [-4.576, 8.161, 21.015]]}}], "notes_on_the_results": {"notes": ["the search could add or remove atoms at the chemical potentials given, as if from a reservoir, and the interface energy includes what that gained; had the two crystals been their only source, with pure elements left over, the same cells would give 2.79 J/m², or less if those elements reacted in turn"]}, "run_times": ["structure search with the learned potential PET-MAD, 3 runs (137 to 239 atoms): 981 to 1,173 s each on 16 vCPUs (AMD EPYC, Intel Xeon).", "r²SCAN relaxation in our DFT code, 2 runs (200 to 239 atoms): 278 to 485 s each on 16 vCPUs (AMD EPYC).", "r²SCAN single point in our DFT code (200 atoms): 800 s on 16 vCPUs (Intel Xeon).", "r²SCAN single point in our DFT code (239 atoms): 171 s on 16 vCPUs (Intel Xeon)."]}